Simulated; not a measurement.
{"formula": "La6Bi2AsTe3", "space_group": "C2/m", "property": "relaxed structure and formation energy", "method": {"name": "r²SCAN+rVV10", "program": "dft"}, "notes": ["A learned potential took the relaxation's first steps, and DFT finished it. No distortion of lower symmetry was looked for, except any that an order of spins or orbitals brings, so the crystal may be unstable against one.", "The values with spin–orbit coupling rest on a further run, with no atom moved. All the others leave it out.", "The hull is built from a list of measured and predicted phases of these elements, in the same method. Most of those were relaxed by a learned potential and then loosely by DFT, which in a few left the potential's cell as it was.", "Without spin–orbit coupling, which lowers free atoms of Tl, Pb, Bi and Po, the cohesive energy is too high.", "The states at the Fermi level are averaged over about 0.1 eV.", "A label such as La1 counts that element's sites, in the structure's order.", "The formation energy is relative to double hcp La, rhombohedral Bi, grey As and trigonal Te.", "Our list of phases has no other structure of this formula, so none was compared."], "values": {"formation_energy_eV_per_atom": -1.688, "energy_above_hull_meV_per_atom": 13, "cohesive_energy_eV_per_atom": 5.11, "band_gap_eV": 0.0, "states_at_fermi_level_per_eV_per_atom": 0.42, "unenhanced_sommerfeld_coefficient_mJ_per_K2_per_mol_of_atoms": 1.0, "density_g_per_cm3": 6.97, "volume_Å3_per_atom": 33.92, "magnetic_order": "none", "formation_energy_with_spin_orbit_eV_per_atom": -1.68, "band_gap_with_spin_orbit_eV": 0.0, "states_at_fermi_level_with_spin_orbit_per_eV_per_atom": 0.43, "dimensions_of_bonding": 3, "is_polar": false, "nearest_neighbours_Å": {"La–As": 3.05, "La–Bi": 3.23, "La–Te": 3.23}, "neighbours": {"La1": "1 As at 3.05 Å, 2 Bi at 3.24 Å and 3 Te (2 at 3.25 and 1 at 3.36 Å) [LaAsTe₃, with angles of 86, 89, 94 and 180°]", "La2": "3 Te (1 at 3.23 and 2 at 3.24 Å) and 3 Bi (2 at 3.23 and 1 at 3.25 Å)", "La3": "2 As at 3.10 Å, 1 Bi at 3.25 Å and 3 Te (1 at 3.29 and 2 at 3.38 Å)", "Bi": "6 La (2 at 3.23, 2 at 3.24 and 2 at 3.25 Å) [octahedron, angles 84 to 93°]", "As": "6 La (2 at 3.05 and 4 at 3.10 Å) [AsLa₆ octahedron, angles 85 to 95°]", "Te1": "6 La (2 at 3.23 and 4 at 3.38 Å) [TeLa₆ octahedron, angles 85 to 95°]", "Te2": "6 La at 3.24 to 3.36 Å [TeLa₆ octahedron, angles 83 to 94°]"}, "lowest_mixture_of_other_formulas": [{"formula": "La2BiTe", "space_group": "I4_1/amd", "share_of_atoms": 0.667, "formation_energy_eV_per_atom": -1.598, "structure_is_from": "Alexandria"}, {"formula": "La2AsTe", "space_group": "R-3m", "share_of_atoms": 0.333, "formation_energy_eV_per_atom": -1.906, "structure_is_from": "Alexandria"}], "energy_above_that_mixture_meV_per_atom": 13}, "structure": {"cell": {"a": 19.947, "b": 4.567, "c": 9.177, "beta": 103.19}, "sites": [["La", "4i", 0.157, 0, 0.0789], ["La", "4i", 0.1663, 0, 0.5828], ["La", "4i", 0.4989, 0, 0.2276], ["Bi", "4i", 0.3339, 0, 0.6667], ["As", "2a", 0, 0, 0], ["Te", "2c", 0, 0, 0.5], ["Te", "4i", 0.3299, 0, 0.1647]], "relaxed_in": "r²SCAN+rVV10", "before_relaxation": {"source": "a calculated one from the Alexandria database", "space_group": "C2/m", "cell": {"a": 20.033, "b": 4.58, "c": 9.209, "beta": 103.22}, "sites": [["La", "4i", 0.1567, 0, 0.0783], ["La", "4i", 0.1657, 0, 0.584], ["La", "4i", 0.4987, 0, 0.2273], ["Bi", "4i", 0.3337, 0, 0.6661], ["As", "2a", 0, 0, 0], ["Te", "2c", 0, 0, 0.5], ["Te", "4i", 0.3299, 0, 0.1641]]}}, "notes_on_the_results": {"notes": ["Through its 1 As and 3 Te, La1 shares edges with 5 La, and corners with 10 La (La–As/Te–La 89 to 180°). Through its 3 Te, La2 shares edges with 3 La, and corners with 9 La (La–Te–La 90 to 180°). Through its 2 As and 3 Te, La3 shares edges with 8 La, and corners with 9 La (La–As/Te–La 90 to 180°). That count leaves out Bi.", "No lower state came from starting with parallel spins."], "on_the_method": {"known_error": "On compounds with a large volume per atom in our tests, it missed measured formation enthalpies by 0.06 eV per atom and volumes by 1.7% on average. Its competing phases and elements may have used any of our builds. Put on one zero, their energies agreed within 0.13 meV per atom in nine of ten, but about one magnetic run in fifty ended in another state."}}, "run_times": {"relaxation_and_ground_state": ["The learned potential PET-MAD, first guess at the structure, which DFT may not use (12 atoms): 10 s on 4 vCPUs (Intel Xeon).", "r²SCAN+rVV10 single point (12 atoms, 24 k-points, spin-polarised): 34 s on 4 vCPUs (AMD EPYC).", "r²SCAN+rVV10 single point, 4 runs (12 atoms): from 6 s (96 k-points, light settings) to 28 s (240 k-points) on 16 vCPUs (AMD EPYC), summing to 65 s.", "r²SCAN+rVV10 relaxation (12 atoms, 96 k-points, 4 steps): 20 s on 16 vCPUs (AMD EPYC).", "r²SCAN+rVV10 single point with band energies (12 atoms, 135 k-points, bands at 196 k-points): 28 s on 16 vCPUs (AMD EPYC).", "r²SCAN+rVV10 single point with density of states (12 atoms, 64 k-points, 512-point k-mesh for the density of states): 19 s on 16 vCPUs (AMD EPYC).", "r²SCAN+rVV10+SOC single point with density of states (12 atoms, 64 k-points, 512-point k-mesh for the density of states): 89 s on 16 vCPUs (Intel Xeon).", "Together these used 62 vCPU-minutes."]}}